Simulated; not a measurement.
{"formula": "Rb2MgZr2Se6", "space_group": "C2/m", "property": "refractive index and optical absorption", "method": {"name": "r²SCAN+rVV10 by independent particles, moved to HSE06's gap, without excitons, local fields, phonons or spin–orbit coupling", "program": "dft", "known_error": "In our tests on 54 crystals with direct gaps over 1.2 eV, it missed the refractive index measured below the gap by 3% on average, while Abbe numbers were about a quarter too high, and absorption near the edge was often only half the measured."}, "notes": ["The onsets share the error of HSE06's gap. In our tests on 150 semiconductors to which it gave 1 to 4 eV, HSE06 missed the measured gap by 0.3 eV on average, and was up to about 1 eV too narrow in ionic ones.", "The remaining notes are on the crystal's structure and ground state.", "The gap in r²SCAN+rVV10 is typically 20 to 30% too narrow, by our tests."], "caution": "Some of these results are doubtful; see the notes after them.", "structure": {"cell": {"a": 6.765, "b": 11.709, "c": 8.36, "beta": 105.35}, "sites": [["Rb", "4g", 0, 0.1649, 0], ["Mg", "2c", 0, 0, 0.5], ["Zr", "4h", 0, 0.3331, 0.5], ["Se", "4i", 0.2807, 0, 0.311], ["Se", "8j", 0.2316, 0.1686, 0.6879]], "relaxed_in": "r²SCAN+rVV10", "starting_structure": "a calculated one from the Alexandria database"}, "values": {"refractive_index_at_long_wavelengths": 2.52, "electronic_permittivity": 6.36, "refractive_index_at_589_nm": 2.92, "refractive_index_at_589_nm_by_polarisation": {"perpendicular to the ab plane": 2.53, "along a": 3.08, "along b": 3.11}, "birefringence_at_long_wavelengths": 0.284, "birefringence_at_589_nm": 0.584, "abbe_number": null, "onset_of_direct_absorption_at_1_per_μm_eV": 2.45, "onset_above_band_gap_eV": 0.56, "onset_of_direct_absorption_at_10_per_μm_eV": 2.58, "direct_absorption_at_589_nm_per_μm": 0, "efficiency_of_an_ideal_solar_cell_0.5_μm_thick_by_direct_absorption_percent": 10.1}, "ground_state": {"method": "r²SCAN+rVV10", "program": "dft", "energy_above_hull_meV_per_atom": 0, "magnetic_order": "none"}, "notes_on_the_results": {"notes": ["Every transition is moved up by 0.48 eV, which makes the least direct gap 2.39 eV, as in HSE06. The band gap in HSE06 is 1.89 eV, and without phonons nothing is absorbed between the two.", "The transition across r²SCAN+rVV10's least direct gap, at Γ, is allowed: its Kane energy 2|p|²/m is 1.01 eV, as a mean over polarisations. That is summed over the 2 transitions within about 0.03 eV of the lowest.", "Some polarisation reaches 1 per μm at 2.43 eV, and at 2.60 eV all of them do, a spread of 0.18 eV. The first polarisation lies along a and the last nearly perpendicular to the ab plane, 87° apart.", "Up to 9 eV, the mean ε₂, smoothed by 0.1 eV, has peaks of 8.0 at 2.9 eV, 6.9 at 5.6 eV and 5.6 at 7.5 eV.", "The mean index rises by 0.9723 from 656 to 486 nm, for an Abbe number of 2.0, which doesn't count, since the crystal absorbs at or near those wavelengths.", "Sunlight (AM1.5G) offers 17.3 mA/cm² above the band gap of 1.89 eV, of which a film 500 nm thick on a mirror, with no reflection at its front, absorbs 7.0 by direct transitions. With only the radiative loss of a perfect absorber with that gap, a film's efficiency would be 10.1%. With so indirect a gap a real film also absorbs with a phonon's help, as silicon does, and could be far more efficient.", "Spin–orbit coupling, which is left out, narrows the least direct gap by 0.14 eV, and may move the onsets by as much."]}, "run_times": {"this_property": ["HSE06 single point with band energies (11 atoms, 48 k-points, bands at 4 k-points): 35 s on 16 vCPUs (Intel Xeon).", "r²SCAN+rVV10 single point with independent-particle optics (11 atoms, 48 k-points, 141 bands, k·p interpolation between the k-points): 87 s on 4 vCPUs (Intel Xeon).", "r²SCAN+rVV10 single point with independent-particle optics (11 atoms, 48 k-points, 1 k-point for the optics, 31 empty bands): 44 s on 4 vCPUs (Intel Xeon).", "Together these used 18 vCPU-minutes."]}}